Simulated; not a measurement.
{"formula": "ZrGeO4", "space_group": "I4_1/a", "property": "core-level binding energy in X-ray photoemission", "of": {"line": "Ge 3d5/2"}, "method": {"name": "HSE06 without the valence electrons' spin–orbit coupling, with a core electron taken out of one atom in a supercell of 96 atoms, and the valence electrons relaxed (ΔSCF)", "program": "dft", "known_error": "In our tests without moments, this calculation in HSE06 put 15 measured lines of elements past Ti too low by 0.4 to 2.8 eV, so only differences between one element's crystals should be set against measurements."}, "notes": ["The hole leaves the supercell charged. The DFT code adds 0.45 eV for its periodic images, with the electrons' permittivity of 4.4 to 4.6 that it gives in r²SCAN.", "Counted from the valence band's top, an energy tells as much of that top as of the atom's charge, and a spectrum that is counted from the Fermi level would lie higher.", "The energies are the calculation's own, with no measured line to set their scale. In the supercell, the DFT code's search for a lower state of the electrons was off. Satellites, vibrations and surfaces are left out.", "The remaining notes are on the crystal's structure and ground state.", "The gap in r²SCAN is typically 20 to 30% too narrow, by our tests."], "structure": {"origin_choice": 2, "cell": {"a": 4.872, "c": 10.595}, "sites": [["Zr", "4a", 0, 0.25, 0.125], ["Ge", "4b", 0, 0.25, 0.625], ["O", "16f", 0.172, 0.0166, 0.2935]], "relaxed_in": "r²SCAN", "starting_structure": "a measured one from the Crystallography Open Database"}, "values": {"binding_energy_from_the_valence_band_top_eV": 28.3, "counted_from": "the valence band's top"}, "ground_state": {"method": "r²SCAN", "program": "dft", "energy_above_hull_meV_per_atom": 0, "magnetic_order": "none"}, "notes_on_the_results": {"notes": ["The same calculation in plain r²SCAN gives 29.90 eV. Part of that difference is the core's own, and alike in all of the element's crystals."]}, "run_times": {"this_property": ["HSE06 single point (12 atoms, 72 k-points): 21 s on 16 vCPUs (Intel Xeon).", "r²SCAN DFPT permittivity and Born charges with their ground state (12 atoms, 75 k-points, 75-point k-mesh for the density and further k-points of its own for the field's response): 5 s on 16 vCPUs (AMD EPYC).", "pydefect, image-charge correction: 2 s on 4 vCPUs (AMD EPYC).", "HSE06 ΔSCF core-level binding energy from a ground state and a spin-polarised core-hole run (96 atoms, 9 k-points): 12 min on 32 vCPUs (AMD EPYC).", "r²SCAN single point (12 atoms, 72 k-points): 6 s on 4 vCPUs (AMD EPYC).", "r²SCAN ΔSCF core-level binding energy from a ground state and a spin-polarised core-hole run (96 atoms, 9 k-points): 82 s on 16 vCPUs (AMD EPYC).", "Together these used 7.0 vCPU-hours."]}}